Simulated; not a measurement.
{"formula": "CrNi14Al", "space_group": "P4/mmm", "property": "orbital make-up of the electronic states", "method": {"name": "r²SCAN, with Löwdin's projections of the states", "program": "our DFT code", "known_error": "In our tests on 61 crystals, our DFT code and VASP agreed within 0.05 eV on a centre and 1 point on a share nine times in ten, but another choice of orbitals often changes a share by 10 to 60% of itself, and typically moves a centre by 0.1 eV, or by 0.3 for an early metal's d and 0.7 for a metal's p."}, "notes": ["Our DFT code projects the states on free atoms' orbitals, made orthogonal by Löwdin's method, and our own script averages over energy, so counts and shares are approximate.", "A shell's centre is the mean energy of the middle 80% of its filled states, over all its element's atoms, and its marks are the means around their 10% and 90% points. Its count includes its share of the bonds, so a formally empty shell has one too.", "Energies are from the Fermi level, and states are counted down to −12 eV, or −17 for Cr 3d and Al 3p. A shell may have gaps between its marks, so its centre is a mean and needn't be a level. Weight in a distant band can pull a mark far out, and the centre too.", "Densities of states are of both spins, and are converged to about 5%, except beside narrow peaks and in dips. Those at the Fermi level are averaged over about 0.1 eV, so beside a steep edge they take in its tail.", "The rest of the states lies in shells that aren't named, such as most elements' outer s, or in no orbital, as between the atoms. Most metals' empty p shells aren't projected on, so their neighbours' counts and shares take in part of that weight.", "The remaining notes are on the crystal's structure and ground state.", "r²SCAN puts the magnetic metals Cr, Fe and Co too low in energy beside many of their compounds, so one that has been made can seem unstable, most of all where that element is among its competing phases.", "r²SCAN can give a metal moments that are too large, or that the real one lacks, and can choose the wrong order."], "structure": {"cell": {"a": 4.953, "c": 7.03}, "sites": [["Cr", "1a", 0, 0, 0], ["Ni", "1b", 0, 0, 0.5], ["Ni", "1d", 0.5, 0.5, 0.5], ["Ni", "2e", 0, 0.5, 0.5], ["Ni", "2f", 0, 0.5, 0], ["Ni", "8r", 0.2497, 0.2497, 0.2543], ["Al", "1c", 0.5, 0.5, 0]], "relaxed_in": "r²SCAN", "starting_structure": "a calculated one from the Alexandria database"}, "values": {"filled_shells": {"Cr 3d": {"electrons_per_atom": 5.0, "centre_eV": -2.6, "lower_mark_eV": -4.7, "upper_mark_eV": -0.5}, "Ni 3d": {"electrons_per_atom": 8.8, "centre_eV": -2.28, "lower_mark_eV": -4.2, "upper_mark_eV": -0.7}, "Al 3p": {"electrons_per_atom": 2.6, "centre_eV": -4.4, "lower_mark_eV": -6.9, "upper_mark_eV": -1.6}}, "states_at_the_fermi_level_per_eV_per_atom": 0.95, "mean_states_per_eV_per_atom_in_ranges_from_the_fermi_level": {"−1.5 to 0 eV": 1.68, "−0.3 to 0 eV": 0.97, "0 to 0.3 eV": 1.02, "0 to 1.5 eV": 0.66}, "shares_at_the_fermi_level_percent": {"Ni 3d": 86, "Cr 3d": 6, "Al 3p": 1, "the rest": 7}, "states_at_the_fermi_level_per_eV_per_atom_of_its_element": {"Cr 3d": 0.87, "Ni 3d": 0.94, "Al 3p": 0.18}}, "ground_state": {"method": "r²SCAN", "program": "our DFT code", "energy_above_hull_meV_per_atom": 21, "magnetic_order": "ferrimagnetic"}, "notes_on_the_results": {"notes": ["Within 1.5 eV of the Fermi level the density of states, per eV and atom and averaged over about 0.1 eV, is highest (2.61) at the lower end of that range. Within 1.5 eV of the Fermi level it is lowest (0.41) at +0.70 eV."]}, "run_times": {"this_property": ["Our DFT code, r²SCAN single point with density of states (16 atoms, 245 k-points, 1,690-point k-mesh for the density of states, spin-polarised): 48 s on 16 vCPUs (AMD EPYC)."]}}